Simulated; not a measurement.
{"title": "CBr₄(g) → CBr₃* + Br*, at an adatom and the nearest rest atom (bare Al and bare N) on AlN(000-1)-2×2 with Al adatoms", "sort": "dissociative adsorption", "process": "epitaxy on AlN from the vapour, or its doping, pretreatment or contamination", "equation": "CBr₄(g) → CBr₃* + Br*", "surface": "AlN(000-1)-2×2 with Al adatoms: the face that ends in N, with one adatom over a hollow and one rest atom in each 2×2 unit. It is clean. The site is an adatom and the nearest rest atom (Al and N), which are bare. In the equation, * marks a group on the surface.", "molecules": ["carbon tetrabromide"], "series": [{"series": "dissociative adsorption, as the reaction changes (crystal: AlN; face: (000-1)-2×2 with metal adatoms; cover of the other sites: none; at an adatom and the nearest rest atom (bare Al and bare N))", "what_changes": "the reaction", "here": "CBr₄(g) → CBr₃* + Br*"}, {"series": "dissociative adsorption, as the crystal changes (reaction: CBr₄(g) → CBr₃* + Br*; face: (000-1)-2×2 with metal adatoms; cover of the other sites: none; site: an adatom and the nearest rest atom)", "what_changes": "the crystal", "here": "AlN, at an adatom and the nearest rest atom (bare Al and bare N)"}, {"series": "dissociative adsorption, as the face changes (reaction: CBr₄(g) → CBr₃* + Br*; crystal: AlN; cover of the other sites: none)", "what_changes": "the face", "here": "(000-1)-2×2 with metal adatoms, at an adatom and the nearest rest atom (bare Al and bare N)"}], "method": {"slab": "The slab has 8 atomic layers, and was built at the bulk's r²SCAN+rVV10 lattice constants. Its lowest two layers are held, as is the underside's ending of H on three dangling bonds in four and NH₃ on the fourth. The top's reconstruction and cover were chosen, and weren't tested against others. For this record DFT relaxed all but the 45 held atoms of the slab's 120 (Al₅₁N₅₁H₁₈), in a periodic cell of 10.75 by 10.75 Å at 120° (1.00 nm²) that is 30 Å high.", "dft": "Plane-wave PAW DFT in our DFT code, with a cutoff of 510 eV (around which the plane waves fade out), a 2×2 mesh of k-points shifted from Γ by 0.5 and 0.5 of a step, Gaussian smearing of 0.02 eV and a dipole correction. Each gas is one molecule in a box, at the same cutoff. Structures were converged on r²SCAN+rVV10's own forces, to 0.03 eV/Å unless a doubt says otherwise, by our optimiser, in which a learned potential only chooses the next point. Each energy is then a single point with a search for lower electronic states, magnetic ones included. The values in HSE06-D3(BJ), rev-vdW-DF2, RPBE and ωB97M-V are such single points on r²SCAN+rVV10's structures, and not those methods' own minima or saddles. RPBE has no dispersion term, so can put a state that dispersion binds, as it does a large adsorbed molecule, far too high.", "search": "Paths were searched with the potential PET-MAD (PET-MAD-S 1.6, learned from r²SCAN without spin), with D3(BJ) added. From 2 choices of reacting atoms it relaxed 240 poses with the bonds half made, tried to climb from 1 of them to saddles, and drove the bonds from 78 other starts, and found 7 paths, repeats included. The choices were of these sorts: CBr₃ goes to the Al adatom and Br to the N rest atom; CBr₃ goes to the N rest atom and Br to the Al adatom. One of the lowest paths was then tried in DFT. A path, or another reaction altogether, may exist.", "zero_point_terms": "They are harmonic, from the vibrations of 13 atoms at and around the reacting bonds, with all the others held. Each is for r²SCAN+rVV10's own states, and needn't suit a method whose value is between others.", "warnings": "The optimiser's points go through the program's interface for dynamics, which can warn of a trajectory's energy whenever the search jumps to an unrelated structure. A real change of electronic state at a given structure shows against its single point, and is then listed as a doubt."}, "known_errors": ["This sort of step missed our check against measurements. Against 3 measured activation energies of hydrides' and HCl's sticking on Si(001) and Ge(001), with zero-point terms added and the lowest of our mechanisms for each, r²SCAN+rVV10 was off by 0.33 eV on average (98% of their mean size), and too low in each. On the same structures the error was 0.26 eV (77%) in HSE06-D3(BJ), 0.21 eV (62%) in rev-vdW-DF2, 0.19 eV (57%) in RPBE. An apparent activation energy of sticking is only a rough measure of the saddle's energy from the gas.", "In 94 random steps of this kind, a second search with two to four times the tries found a path more than 0.1 eV lower, or one with no barrier, in 6, where barriers averaged 1.0 eV. Six slower ones hadn't ended, and neither search can find a mechanism that wasn't among its routes.", "On our structures, mostly of non-metals, VASP's single points repeated 133 of r²SCAN+rVV10's barriers to 0.008 eV on average (1% of their mean size), and 159 reaction energies to 0.012 eV (1%). A finer k-mesh moved such values by under 0.01 eV on average (under 1%), and by 0.17 eV at most.", "Energies are electronic ones, extrapolated to no smearing, with no zero-point, thermal or entropy terms and no spin–orbit coupling. They hold for this slab and coverage, and the slab's size wasn't varied for this case."], "doubts": ["Some of these results are doubtful; see the notes after them."], "reacting_bonds": {"where_the_product's_search_began": "CBr₃ goes to the Al adatom and Br to the N rest atom", "bonds_to_form": ["C121–Al119", "Br122–N4"], "bonds_to_break": ["C121–Br122"]}, "outcome": "No path for this step was found, so the barrier is unknown. One search ended thus: “It reacted in another way first.” The product is the lowest that a separate search with the potential found, relaxed by DFT.", "values": [{"quantity": "barrier", "definition": "No path was found.", "eV": null}, {"quantity": "reaction energy", "definition": "The energy of the surface after the step less that of the reactants apart. It's negative where the step releases energy.", "eV": {"r²SCAN+rVV10": -2.61, "HSE06-D3(BJ)": -2.98, "rev-vdW-DF2": -2.42, "RPBE": -1.52, "ωB97M-V": -2.76}, "agreement": "The slab's 4 methods with dispersion agree on the sign, and span 0.56 eV, or 21% of r²SCAN+rVV10's value. RPBE, without dispersion, has the same sign as r²SCAN+rVV10.", "zero_point_term_to_add_eV": {"r²SCAN+rVV10": 0.01}}], "states": {"about": "All of these are r²SCAN+rVV10's, unless a key names another method. An atom's number is its place in the cell, and a bonded neighbour is any atom within about 1.3 times the sum of the covalent radii, which at a saddle can be a mere contact. Energies count from the surface before the step, with any arriving gas far away. A slab's gap and edges are those of the whole thin slab at its k-points, surface states and underside included, so they aren't the material's own. Those points omit Γ, so they can overstate even the slab's gap, and serve only to compare states. Where a molecule has no bound empty level, its LUMO is a state of its box. The dipole is the whole cell's, and is positive where its positive end is on top.", "in_order": [{"state": "the surface before the step", "is": "a minimum", "bonded_neighbours_Å": {"N4": "Al16 1.78, Al18 1.78, Al13 1.78", "Al119": "N10 1.86, N5 1.86, N8 1.86"}, "bader_charges_e": {"N4": -2.45, "Al119": 2.3}, "gap_eV": {"r²SCAN+rVV10": 1.76, "HSE06-D3(BJ)": 2.37}, "band_edges_from_the_vacuum_eV": {"r²SCAN+rVV10": {"highest_filled": -4.38, "lowest_empty": -2.61}, "HSE06-D3(BJ)": {"highest_filled": -4.71, "lowest_empty": -2.34}}, "dipole_e_Å": 0.97}, {"state": "the arriving gas", "is": "a molecule of CBr₄", "lengths_Å": {"C121–Br122": 1.94}, "bonded_neighbours_Å": {"C121": "Br122 1.94, Br123 1.94, Br125 1.94, Br124 1.94", "Br122": "C121 1.94"}, "bader_charges_e": {"C121": -0.02, "Br122": 0.01}, "homo_lumo_gap_eV": {"r²SCAN+rVV10": 3.76, "HSE06-D3(BJ)": 4.81}}, {"state": "the surface after the step", "is": "a minimum", "energy_eV": -2.61, "lengths_Å": {"C121–Al119": 2.0, "Br122–N4": 1.93, "C121–Br122": 4.09}, "bonded_neighbours_Å": {"N4": "Al13 1.87, Al16 1.87, Al18 1.90, Br122 1.93", "Al119": "N10 1.94, N8 1.97, N5 1.97, C121 2.00", "C121": "Br123 1.96, Br125 1.97, Br124 1.97, Al119 2.00", "Br122": "N4 1.93"}, "bader_charges_e": {"N4": -1.82, "Al119": 2.46, "C121": -0.53, "Br122": 0.06, "sum over the atoms from the gas": -0.79}, "gap_eV": {"r²SCAN+rVV10": 1.77, "HSE06-D3(BJ)": 2.49}, "band_edges_from_the_vacuum_eV": {"r²SCAN+rVV10": {"highest_filled": -5.55, "lowest_empty": -3.77}, "HSE06-D3(BJ)": {"highest_filled": -6.02, "lowest_empty": -3.53}}, "dipole_e_Å": 0.24}]}, "structures": {"about": "Positions in Å of the reacting groups and the atoms that hold them, with the vacuum along +z. The slab is periodic in its plane, so two bonded atoms may be printed a cell apart. The minima and saddles are r²SCAN+rVV10's.", "the surface before the step": "N4 4.48 1.55 16.24; N5 1.85 3.21 16.43; N8 4.36 4.66 16.43; N10 1.85 6.10 16.43; Al13 3.64 0.10 15.67; Al16 6.16 1.55 15.67; Al18 3.64 3.01 15.67; Al119 2.69 4.66 17.24", "the surface after the step": "N4 4.47 1.56 16.24; N5 1.86 3.21 16.44; N8 4.35 4.65 16.44; N10 1.86 6.09 16.42; Al13 3.59 0.02 15.64; Al16 6.25 1.55 15.64; Al18 3.57 3.13 15.66; Al119 2.67 4.68 17.47; C121 2.51 4.96 19.45; Br122 4.45 1.60 18.16; Br123 3.30 3.69 20.70; Br124 3.31 6.73 19.79; Br125 0.57 5.05 19.80"}, "notes_on_the_results": {"doubts": ["One of the potential's lowest adsorbed complexes reacted as DFT relaxed it, by this step or another, so there may be a way with no barrier, or a deeper well before the saddle."]}, "run_times": ["relaxations with the learned potential PET-MAD and D3(BJ) (120 atoms): 26 s on 8 vCPUs (Intel Xeon).", "search for the step's paths with the learned potential PET-MAD and D3(BJ), 2 runs (125 atoms): 6,168 to 27,384 s each on 16 vCPUs (AMD EPYC).", "r²SCAN+rVV10 relaxation in our DFT code, with the learned potential PET-MAD choosing the steps, 3 runs (120 to 125 atoms): 36 to 191 s each on 16 vCPUs (AMD EPYC).", "r²SCAN+rVV10 single point in our DFT code, with a search for lower electronic states, 3 runs (120 to 125 atoms): 65 to 249 s each on 16 vCPUs (AMD EPYC, Intel Xeon).", "r²SCAN+rVV10 relaxation of a molecule in our DFT code, with the learned potential PET-MAD choosing the steps (5 atoms): 15 s on 8 vCPUs (AMD EPYC).", "r²SCAN+rVV10 single point of a molecule in our DFT code, with a search for lower electronic states (5 atoms): 13 s on 8 vCPUs (AMD EPYC).", "r²SCAN+rVV10 search for saddles and their ends in our DFT code, with the learned potential PET-MAD choosing the steps, 2 runs (125 atoms): 1,694 to 10,020 s each on 16 vCPUs (AMD EPYC, Intel Xeon).", "search for the lowest product with the learned potential PET-MAD and D3(BJ) (125 atoms): 249 s on 16 vCPUs (Intel Xeon).", "rev-vdW-DF2 single point of a molecule in our DFT code, with a search for lower electronic states (5 atoms): 54 s on 8 vCPUs (Intel Xeon).", "RPBE single point of a molecule in our DFT code, with a search for lower electronic states (5 atoms): 26 s on 8 vCPUs (Intel Xeon).", "HSE06-D3(BJ) single point of a molecule in our DFT code, with a search for lower electronic states (5 atoms): 25 s on 8 vCPUs (AMD EPYC 9755).", "ωB97M-V single point of a molecule in our DFT code, with a search for lower electronic states (5 atoms): 89 s on 8 vCPUs (AMD EPYC 9755).", "rev-vdW-DF2 single point in our DFT code, with a search for lower electronic states, 2 runs (120 to 125 atoms): 58 to 63 s each on 16 vCPUs (AMD EPYC).", "RPBE single point in our DFT code, with a search for lower electronic states, 2 runs (120 to 125 atoms): 61 to 73 s each on 16 vCPUs (Intel Xeon).", "HSE06-D3(BJ) single point in our DFT code, with a search for lower electronic states, 2 runs (120 to 125 atoms): 26 to 27 s each on one H100.", "ωB97M-V single point in our DFT code, with a search for lower electronic states, 2 runs (120 to 125 atoms): 43 to 50 s each on one H100.", "r²SCAN+rVV10 force constants by finite differences in our DFT code, 2 runs (120 to 125 atoms): 631 to 1,459 s each on 16 vCPUs (Intel Xeon, Intel Xeon 6975P-C).", "r²SCAN+rVV10 force constants by finite differences in our DFT code (5 atoms): 112 s on 8 vCPUs (AMD EPYC 9755)."]}